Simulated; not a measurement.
{"material": "amorphous Ta₅₆La₂₅Hf₁₉ oxide", "family": "amorphous high-κ oxides", "design": {"base": "Ta", "second": "La", "second_percent": 25, "third": "Hf", "third_percent": 19, "fourth": null, "fourth_percent": 0, "nitrogen": 0}, "nominal_atomic_percent": {"Hf": 6.02, "La": 7.92, "O": 68.3, "Ta": 17.75}, "method": "One cell of this glass, which learned potentials quenched from the melt and DFT then relaxed. One cell's values scatter about the glass's. Springs kept the hot anions from pairing. So fast a quench leaves more disorder than a real glass has, and the composition may really crystallise or unmix. VASP then calculated the cells in r²SCAN+rVV10 at one k-point, without spin. A cell counts as relaxed if no force is over 0.15 eV/Å. A learned potential proposes how the ions follow a strain or a field, and directions in which it slides are pinned. That can leave one cell's modulus a fifth too high. The moduli are Voigt's averages, an upper bound. Neighbours are counted within 1.32 times the cation's usual distance to its three nearest anions, and their means are over the cations. The mean bond length averages each kind of bond's median. The formation energy is from the elements' crystals and molecules, whose runs had their own cutoff and k-meshes, with no correction. The electrons' responses are plain r²SCAN's. The spectrum is of independent electrons on a finer mesh, with the empty bands raised by HSE06's shift. Tauc's line is fitted where α is 30,000 to 200,000 per cm, and no gap is given where it ends well below the cells' lowest transitions. The index is at 633 nm, from ε∞ in a finite field, with that spectrum's dispersion.", "check_against_measurements": {"summary": "Against measurements on dense films and bulk glasses of oxides and oxynitrides, this method's mean error, and its root-mean-square error in a change, were: density 1% low and 5% (45 cases); Young's modulus 18% low and 21% (29 cases); index 1% high and 3% (34 cases); dielectric constant κ 3% low and 37% (76 cases); Tauc gap 13% low and 23% (31 cases, and 1 with no value). Over amorphous materials of all sorts, they were 1% high and 2% for 50 bond lengths, and 1% high and 13% for 53 coordination numbers. No formation energy or thermal conductivity was compared.", "properties": {"density": {"bar": "met", "least_change_taken_as_resolved": "12%"}, "Young's modulus": {"bar": "missed, with an error in a change of 21% (23% among films), against a bar of 11% and 64% for predicting no change", "least_change_taken_as_resolved": "26%"}, "refractive index": {"bar": "missed, with an error in a change of 4.1% among films, against a bar of 3.5% and 19% for predicting no change", "least_change_taken_as_resolved": "7%"}, "dielectric constant κ": {"bar": "missed, with an error in a change of 37% (45% among films), against a bar of 15% and 90% for predicting no change", "least_change_taken_as_resolved": "57%"}, "Tauc gap": {"bar": "missed, with an error in a change of 23%, against a bar of 9% and 39% for predicting no change", "least_change_taken_as_resolved": "26%"}, "mean bond length": {"bar": "missed, with an error in a change of 2.7% among films, against a bar of 2% and 22% for predicting no change", "least_change_taken_as_resolved": "4%"}, "mean coordination number": {"bar": "missed, with an error in a change of 13% (15% among films), against a bar of 10% and 69% for predicting no change", "least_change_taken_as_resolved": "17%"}}}, "atoms_in_the_cell": {"Hf": 6, "La": 8, "O": 69, "Ta": 18}, "density_g_per_cm3": 7.556, "youngs_modulus_gpa": 84.976, "mean_coordination": 6.094, "mean_bond_length_angstrom": 2.152, "formation_energy_ev_per_atom": -3.349, "static_dielectric_constant": 19.009, "refractive_index": 2.052, "tauc_gap_ev": 4.947, "bulk_modulus_gpa": 75.497, "shear_modulus_gpa": 32.374, "electronic_dielectric_constant": 4.064, "hse06_gap_between_levels_at_gamma_ev": 4.852, "failures": [], "structure_from_the_learned_potential": {"cubic_cell_side_angstrom": 11.324, "positions_angstrom": {"Hf": [[1.365, 2.012, 1.363], [0.216, 4.928, 7.605], [0.606, 4.458, 3.864], [4.848, 0.138, 5.898], [6.317, 10.385, 10.955], [4.805, 1.773, 0.78]], "La": [[9.759, 8.127, 11.2], [3.03, 2.552, 9.22], [2.903, 6.448, 5.644], [6.511, 4.033, 5.472], [10.162, 0.958, 9.971], [5.817, 7.242, 0.038], [8.874, 7.816, 7.151], [8.299, 10.2, 3.605]], "O": [[7.697, 0.435, 10.195], [4.141, 10.517, 4.343], [8.696, 6.819, 9.478], [1.342, 8.122, 3.86], [4.284, 6.809, 9.46], [0.511, 1.023, 5.708], [1.974, 9.472, 9.845], [10.632, 8.753, 8.751], [4.777, 10.094, 7.284], [7.515, 8.386, 5.121], [10.361, 4.572, 9.645], [10.964, 10.262, 11.221], [10.144, 8.647, 5.272], [8.395, 0.986, 2.571], [11.24, 3.701, 2.036], [4.043, 7.532, 3.345], [7.949, 9.836, 7.7], [1.319, 4.983, 0.179], [1.872, 5.789, 3.009], [0.976, 8.094, 1.058], [10.395, 2.925, 4.334], [2.743, 9.567, 1.967], [10.573, 5.96, 3.969], [9.995, 5.97, 0.744], [8.245, 2.47, 6.057], [1.308, 7.007, 9.706], [6.445, 2.793, 0.06], [4.443, 5.102, 6.976], [6.074, 9.256, 3.078], [0.635, 6.919, 7.084], [6.746, 11.163, 5.338], [1.915, 0.297, 0.518], [4.038, 4.552, 10.065], [5.531, 9.158, 9.601], [1.181, 4.669, 5.767], [9.566, 0.838, 7.747], [7.921, 3.571, 3.241], [9.006, 3.301, 0.915], [6.92, 5.649, 1.426], [7.595, 8.99, 0.186], [3.215, 1.044, 6.987], [9.554, 5.483, 7.374], [1.813, 4.584, 8.819], [6.218, 7.081, 7.939], [6.4, 6.005, 4.285], [6.787, 5.237, 10.017], [3.337, 6.706, 0.659], [0.214, 2.506, 11.091], [10.908, 3.066, 7.272], [1.027, 0.987, 8.739], [5.334, 3.224, 2.276], [5.87, 0.112, 1.423], [2.987, 7.887, 7.638], [2.03, 2.87, 3.255], [8.266, 2.978, 9.35], [9.812, 8.624, 2.472], [6.5, 1.031, 7.713], [3.069, 2.629, 0.326], [5.039, 0.927, 10.256], [4.884, 9.296, 0.765], [5.374, 3.152, 8.643], [3.999, 4.51, 4.342], [1.327, 9.823, 7.018], [7.117, 4.783, 7.57], [9.304, 0.159, 5.366], [11.013, 1.13, 2.177], [4.87, 2.067, 4.998], [4.836, 7.859, 5.913], [3.801, 0.989, 2.443]], "Ta": [[9.62, 2.319, 2.606], [10.04, 1.967, 6.048], [4.808, 8.358, 8.001], [2.6, 5.81, 10.357], [5.373, 5.246, 8.595], [3.931, 2.875, 3.606], [7.174, 3.891, 1.561], [10.81, 7.816, 3.818], [7.963, 0.097, 6.846], [10.828, 4.453, 0.206], [5.919, 7.763, 4.41], [1.429, 9.834, 0.244], [1.49, 0.331, 7.086], [1.067, 8.349, 8.303], [2.48, 7.456, 2.282], [4.498, 10.325, 2.429], [8.482, 5.017, 8.965], [6.673, 1.966, 9.427]]}}, "structure_relaxed_by_dft": {"cubic_cell_side_angstrom": 11.287, "positions_angstrom": {"Hf": [[1.376, 2.017, 1.39], [0.189, 4.903, 7.586], [0.581, 4.447, 3.858], [4.854, 0.156, 5.911], [6.268, 10.349, 10.918], [4.805, 1.768, 0.812]], "La": [[9.722, 8.132, 11.152], [2.991, 2.495, 9.237], [2.868, 6.451, 5.596], [6.545, 4.006, 5.409], [10.133, 0.989, 9.931], [5.77, 7.22, 0.035], [8.968, 7.792, 7.11], [8.295, 10.167, 3.571]], "O": [[7.666, 0.413, 10.151], [4.142, 10.466, 4.367], [8.715, 6.798, 9.4], [1.357, 8.088, 3.873], [4.233, 6.773, 9.426], [0.529, 1.035, 5.652], [1.977, 9.467, 9.816], [10.598, 8.821, 8.75], [4.738, 10.043, 7.256], [7.504, 8.376, 5.141], [10.318, 4.554, 9.602], [10.939, 10.27, 11.211], [10.121, 8.643, 5.151], [8.36, 0.983, 2.515], [11.197, 3.685, 2.03], [4.056, 7.516, 3.334], [7.909, 9.763, 7.655], [1.327, 4.953, 0.221], [1.866, 5.77, 3.018], [0.954, 8.082, 1.094], [10.354, 2.923, 4.319], [2.723, 9.536, 1.998], [10.508, 5.943, 3.928], [9.978, 5.971, 0.736], [8.214, 2.431, 6.028], [1.285, 7.003, 9.707], [6.442, 2.771, 0.052], [4.324, 5.101, 6.994], [6.077, 9.222, 3.064], [0.506, 6.923, 7.115], [6.737, 11.121, 5.307], [1.972, 0.313, 0.529], [4.03, 4.518, 10.045], [5.465, 9.125, 9.582], [1.154, 4.684, 5.758], [9.557, 0.797, 7.708], [7.922, 3.567, 3.208], [8.998, 3.297, 0.87], [6.902, 5.67, 1.428], [7.547, 8.947, 0.169], [3.226, 1.063, 6.982], [9.482, 5.403, 7.292], [1.783, 4.565, 8.816], [6.196, 7.033, 7.969], [6.443, 5.991, 4.246], [6.777, 5.204, 9.998], [3.326, 6.674, 0.665], [0.252, 2.5, 11.051], [10.89, 3.026, 7.266], [1.031, 0.97, 8.701], [5.339, 3.241, 2.276], [5.856, 0.105, 1.438], [2.939, 7.85, 7.604], [2.02, 2.887, 3.268], [8.241, 2.948, 9.283], [9.744, 8.616, 2.394], [6.468, 0.999, 7.686], [3.078, 2.642, 0.371], [5.005, 0.917, 10.246], [4.839, 9.274, 0.774], [5.327, 3.107, 8.607], [4.019, 4.539, 4.34], [1.326, 9.785, 6.97], [7.044, 4.736, 7.535], [9.297, 0.148, 5.33], [11.0, 1.116, 2.191], [4.87, 2.076, 4.996], [4.842, 7.787, 5.922], [3.795, 1.003, 2.481]], "Ta": [[9.591, 2.319, 2.576], [10.024, 1.934, 6.015], [4.775, 8.298, 7.974], [2.577, 5.774, 10.317], [5.325, 5.202, 8.558], [3.926, 2.897, 3.609], [7.157, 3.906, 1.528], [10.788, 7.786, 3.713], [7.937, 0.075, 6.82], [10.794, 4.439, 0.2], [5.926, 7.738, 4.405], [1.438, 9.826, 0.264], [1.501, 0.331, 7.036], [1.065, 8.35, 8.3], [2.482, 7.435, 2.274], [4.484, 10.296, 2.454], [8.439, 4.989, 8.917], [6.636, 1.951, 9.406]]}}, "run_times": ["melt and quench on the learned potential PET-MAD-S 1.6 (with VASP's single points, to correct its pressure), 6 runs (101 atoms): 6,299 to 11,665 s each on 4 vCPUs (AMD EPYC, Intel Xeon).", "r²SCAN+rVV10 relaxation in VASP, 6 runs (101 atoms): 749 to 8,163 s each on 16 vCPUs (AMD EPYC, Intel Xeon).", "r²SCAN response to a field in VASP, 3 runs (101 atoms): 2,760 to 6,453 s each on 16 vCPUs (AMD EPYC).", "r²SCAN+rVV10 force constants in VASP, 3 runs (101 atoms): 709 to 1,637 s each on 16 vCPUs (AMD EPYC, Intel Xeon).", "r²SCAN+rVV10 elastic constants in VASP, 5 runs (101 atoms): 1,277 to 2,533 s each on 16 vCPUs (AMD EPYC, Intel Xeon).", "HSE06 levels in VASP, 3 runs (101 atoms): 319 to 704 s each on 16 vCPUs (AMD EPYC).", "r²SCAN optical spectrum in VASP, 3 runs (101 atoms): 948 to 1,279 s each on 16 vCPUs (AMD EPYC, Intel Xeon).", "r²SCAN response to a field in VASP (again, by damped steps, as the Born charges had missed their sum rule) (101 atoms): 4,670 s on 16 vCPUs (AMD EPYC)."]}